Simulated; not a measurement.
{"material": "amorphous Si₇₁Zn₂₉ oxide", "family": "silicate glasses and oxynitrides", "design": {"base": "Si", "second": "Zn", "second_percent": 29, "third": null, "third_percent": 0, "fourth": null, "fourth_percent": 0, "nitrogen": 0}, "nominal_atomic_percent": {"O": 63.1, "Si": 26.2, "Zn": 10.7}, "method": "One cell of this glass, which learned potentials quenched from the melt and DFT then relaxed. One cell's values scatter about the glass's. Springs kept the hot anions from pairing. So fast a quench leaves more disorder than a real glass has, and the composition may really crystallise or unmix. VASP then calculated the cells in r²SCAN+rVV10 at one k-point, without spin. A cell counts as relaxed if no force is over 0.15 eV/Å. A learned potential proposes how the ions follow a strain or a field, and directions in which it slides are pinned. That can leave one cell's modulus a fifth too high. The moduli are Voigt's averages, an upper bound. Neighbours are counted within 1.32 times the cation's usual distance to its three nearest anions, and their means are over the cations. The mean bond length averages each kind of bond's median. The formation energy is from the elements' crystals and molecules, whose runs had their own cutoff and k-meshes, with no correction. The electrons' responses are plain r²SCAN's. The spectrum is of independent electrons on a finer mesh, with the empty bands raised by HSE06's shift. Tauc's line is fitted where α is 30,000 to 200,000 per cm, and no gap is given where it ends well below the cells' lowest transitions. The index is at 633 nm, from ε∞ in a finite field, with that spectrum's dispersion.", "check_against_measurements": {"summary": "Against measurements on dense films and bulk glasses of oxides and oxynitrides, this method's mean error, and its root-mean-square error in a change, were: density 1% low and 5% (45 cases); Young's modulus 18% low and 21% (29 cases); index 1% high and 3% (34 cases); dielectric constant κ 3% low and 37% (76 cases); Tauc gap 13% low and 23% (31 cases, and 1 with no value). Over amorphous materials of all sorts, they were 1% high and 2% for 50 bond lengths, and 1% high and 13% for 53 coordination numbers. No formation energy or thermal conductivity was compared.", "properties": {"density": {"bar": "met", "least_change_taken_as_resolved": "12%"}, "Young's modulus": {"bar": "missed, with an error in a change of 21% (23% among films), against a bar of 11% and 64% for predicting no change", "least_change_taken_as_resolved": "26%"}, "refractive index": {"bar": "missed, with an error in a change of 4.1% among films, against a bar of 3.5% and 19% for predicting no change", "least_change_taken_as_resolved": "7%"}, "dielectric constant κ": {"bar": "missed, with an error in a change of 37% (45% among films), against a bar of 15% and 90% for predicting no change", "least_change_taken_as_resolved": "57%"}, "Tauc gap": {"bar": "missed, with an error in a change of 23%, against a bar of 9% and 39% for predicting no change", "least_change_taken_as_resolved": "26%"}, "mean bond length": {"bar": "missed, with an error in a change of 2.7% among films, against a bar of 2% and 22% for predicting no change", "least_change_taken_as_resolved": "4%"}, "mean coordination number": {"bar": "missed, with an error in a change of 13% (15% among films), against a bar of 10% and 69% for predicting no change", "least_change_taken_as_resolved": "17%"}}}, "atoms_in_the_cell": {"O": 63, "Si": 26, "Zn": 11}, "density_g_per_cm3": 2.842, "youngs_modulus_gpa": 55.228, "mean_coordination": 3.892, "mean_bond_length_angstrom": 1.705, "formation_energy_ev_per_atom": -2.599, "static_dielectric_constant": 5.379, "refractive_index": 1.552, "tauc_gap_ev": 4.725, "bulk_modulus_gpa": 46.845, "shear_modulus_gpa": 21.185, "electronic_dielectric_constant": 2.375, "hse06_gap_between_levels_at_gamma_ev": 4.628, "failures": [], "structure_from_the_learned_potential": {"cubic_cell_side_angstrom": 11.305, "positions_angstrom": {"O": [[2.091, 7.682, 3.599], [4.676, 8.445, 2.144], [3.662, 10.305, 3.87], [9.396, 11.252, 6.479], [8.944, 8.03, 1.546], [0.787, 1.987, 4.082], [8.732, 11.173, 3.872], [2.867, 3.69, 10.583], [6.606, 7.777, 0.5], [1.41, 2.123, 9.081], [1.806, 6.514, 10.04], [4.49, 8.142, 7.506], [2.04, 5.639, 1.767], [2.425, 0.654, 5.553], [8.591, 9.06, 5.409], [7.053, 6.423, 2.77], [3.817, 2.613, 8.298], [9.219, 9.13, 7.949], [5.289, 7.949, 5.005], [5.377, 3.154, 6.109], [4.622, 10.821, 6.351], [0.628, 3.329, 1.845], [2.068, 4.622, 8.266], [5.354, 5.78, 6.651], [5.98, 1.233, 7.817], [3.775, 5.612, 3.912], [8.608, 0.264, 0.692], [11.075, 0.07, 8.393], [6.138, 3.683, 8.65], [11.011, 10.011, 4.719], [2.514, 9.379, 6.1], [10.072, 4.084, 10.679], [6.957, 10.198, 7.283], [10.711, 5.578, 1.49], [0.453, 2.011, 6.628], [2.672, 9.438, 8.799], [2.274, 1.365, 1.867], [2.012, 7.218, 7.471], [8.502, 5.722, 8.42], [4.743, 10.946, 1.503], [6.74, 0.655, 5.324], [10.161, 2.57, 8.681], [6.286, 10.164, 3.444], [8.285, 5.754, 0.48], [5.031, 1.948, 0.152], [9.121, 3.528, 1.767], [11.151, 6.048, 8.282], [6.751, 1.345, 2.769], [10.944, 0.85, 2.122], [4.434, 8.747, 10.739], [7.041, 7.64, 7.062], [10.576, 10.002, 0.632], [4.487, 6.299, 0.603], [8.098, 2.398, 10.618], [10.375, 7.812, 10.557], [2.504, 3.375, 5.597], [8.634, 0.123, 9.187], [6.378, 11.202, 10.646], [0.955, 5.264, 3.805], [1.951, 9.444, 0.029], [8.34, 9.388, 10.656], [3.739, 11.233, 10.429], [10.603, 1.374, 10.94]], "Si": [[5.48, 7.381, 6.457], [7.941, 10.945, 10.594], [4.996, 0.313, 0.078], [1.442, 6.099, 8.507], [0.89, 1.845, 2.497], [2.336, 6.135, 3.412], [4.998, 7.791, 0.618], [9.483, 4.735, 0.817], [7.126, 0.212, 3.812], [9.518, 10.385, 5.051], [7.667, 6.965, 1.427], [2.564, 3.279, 9.027], [1.636, 2.086, 5.458], [5.296, 2.714, 7.608], [3.334, 10.661, 5.422], [0.192, 1.636, 8.148], [9.542, 8.782, 0.26], [9.59, 10.801, 8.02], [3.166, 9.698, 10.34], [9.654, 2.527, 10.299], [2.943, 8.554, 7.476], [0.636, 4.87, 2.252], [6.078, 0.105, 6.669], [4.828, 9.956, 2.784], [10.263, 0.276, 0.812], [7.899, 8.967, 6.853]], "Zn": [[9.583, 7.234, 8.861], [1.007, 8.842, 4.4], [3.097, 2.321, 0.569], [6.276, 2.788, 10.281], [4.112, 4.379, 5.446], [5.383, 6.797, 3.518], [2.946, 5.525, 11.285], [6.82, 5.289, 7.766], [0.937, 8.026, 10.839], [9.97, 4.57, 8.538], [7.914, 2.214, 1.746]]}}, "structure_relaxed_by_dft": {"cubic_cell_side_angstrom": 11.281, "positions_angstrom": {"O": [[2.102, 7.671, 3.602], [4.652, 8.415, 2.138], [3.656, 10.288, 3.867], [9.373, 11.231, 6.46], [8.93, 8.022, 1.56], [0.773, 2.018, 4.077], [8.72, 11.14, 3.845], [2.88, 3.671, 10.563], [6.598, 7.785, 0.502], [1.402, 2.11, 9.08], [1.796, 6.5, 10.008], [4.481, 8.15, 7.503], [2.046, 5.641, 1.753], [2.41, 0.665, 5.528], [8.565, 9.038, 5.395], [7.029, 6.418, 2.77], [3.804, 2.575, 8.269], [9.206, 9.099, 7.93], [5.256, 7.96, 4.998], [5.386, 3.148, 6.094], [4.602, 10.82, 6.358], [0.64, 3.326, 1.819], [2.076, 4.601, 8.243], [5.295, 5.777, 6.637], [5.993, 1.235, 7.813], [3.782, 5.594, 3.896], [8.587, 0.263, 0.696], [11.058, 0.053, 8.38], [6.092, 3.698, 8.646], [11.0, 9.99, 4.72], [2.499, 9.372, 6.089], [10.055, 4.086, 10.65], [6.934, 10.157, 7.283], [10.692, 5.583, 1.484], [0.459, 2.019, 6.625], [2.64, 9.424, 8.786], [2.278, 1.349, 1.884], [2.02, 7.194, 7.442], [8.474, 5.681, 8.398], [4.719, 10.914, 1.495], [6.738, 0.622, 5.314], [10.134, 2.556, 8.659], [6.279, 10.124, 3.419], [8.267, 5.76, 0.47], [5.028, 1.948, 0.168], [9.098, 3.527, 1.756], [11.123, 6.025, 8.24], [6.732, 1.339, 2.758], [10.916, 0.854, 2.129], [4.418, 8.727, 10.705], [7.018, 7.603, 7.04], [10.561, 9.979, 0.625], [4.497, 6.274, 0.587], [8.078, 2.388, 10.603], [10.352, 7.783, 10.537], [2.513, 3.383, 5.591], [8.613, 0.125, 9.16], [6.359, 11.168, 10.619], [0.962, 5.247, 3.795], [1.95, 9.424, 0.056], [8.326, 9.364, 10.629], [3.724, 11.221, 10.401], [10.582, 1.372, 10.918]], "Si": [[5.453, 7.378, 6.446], [7.924, 10.921, 10.567], [4.985, 0.316, 0.077], [1.437, 6.076, 8.475], [0.888, 1.846, 2.496], [2.342, 6.122, 3.399], [4.989, 7.775, 0.609], [9.465, 4.737, 0.806], [7.112, 0.2, 3.794], [9.498, 10.36, 5.034], [7.652, 6.963, 1.43], [2.565, 3.256, 9.011], [1.628, 2.102, 5.448], [5.289, 2.705, 7.595], [3.327, 10.656, 5.415], [0.192, 1.622, 8.138], [9.523, 8.76, 0.262], [9.569, 10.769, 7.999], [3.149, 9.686, 10.323], [9.636, 2.53, 10.281], [2.929, 8.543, 7.465], [0.642, 4.866, 2.237], [6.073, 0.1, 6.669], [4.811, 9.927, 2.774], [10.246, 0.275, 0.816], [7.883, 8.934, 6.845]], "Zn": [[9.552, 7.187, 8.861], [1.046, 8.836, 4.441], [3.102, 2.313, 0.586], [6.265, 2.791, 10.265], [4.112, 4.401, 5.463], [5.358, 6.8, 3.511], [2.95, 5.513, 11.234], [6.782, 5.291, 7.751], [0.936, 7.999, 10.835], [9.949, 4.532, 8.441], [7.9, 2.194, 1.714]]}}, "run_times": ["melt and quench on the learned potential PET-MAD-S 1.6 (with VASP's single points, to correct its pressure), 6 runs (98 to 100 atoms): 5,827 to 8,968 s each on 4 vCPUs (AMD EPYC).", "r²SCAN+rVV10 relaxation in VASP, 6 runs (98 to 100 atoms): 526 to 1,661 s each on 16 vCPUs (AMD EPYC, Intel Xeon).", "r²SCAN response to a field in VASP, 4 runs (98 to 100 atoms): 959 to 1,743 s each on 16 vCPUs (AMD EPYC, Intel Xeon).", "r²SCAN+rVV10 force constants in VASP, 4 runs (98 to 100 atoms): 1,171 to 1,593 s each on 16 vCPUs (AMD EPYC, Intel Xeon).", "r²SCAN+rVV10 elastic constants in VASP, 6 runs (98 to 100 atoms): 1,760 to 3,809 s each on 16 vCPUs (AMD EPYC, Intel Xeon).", "HSE06 levels in VASP, 4 runs (98 to 100 atoms): 145 to 299 s each on 16 vCPUs (AMD EPYC, Intel Xeon).", "r²SCAN optical spectrum in VASP, 4 runs (98 to 100 atoms): 578 to 855 s each on 16 vCPUs (AMD EPYC, Intel Xeon).", "r²SCAN response to a field in VASP (again, by damped steps, as the Born charges had missed their sum rule) (100 atoms): 2,779 s on 16 vCPUs (AMD EPYC)."]}